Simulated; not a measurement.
{"formula": "La2NiAuC", "space_group": "P4/mmm", "property": "plasma frequency and Fermi velocity", "method": {"name": "r²SCAN", "program": "The DFT code and BoltzTraP2 26.3.1", "known_error": "In our tests on 28 metals, its plasma frequencies missed the measured ones by 13% in the median and were mostly too high, most of all in the magnets Fe and FeSn, at 1.7 and 2.6 times the measured."}, "notes": ["BoltzTraP2 interpolated the bands from 195 irreducible k-points. The sums over the Fermi surface are at 300 K, without spin–orbit coupling. The plasma frequency is Drude's, unscreened. All electrons are taken to have one mean free path λ, which isn't calculated. Correlations that make electrons heavier are left out."], "values": {"plasma_frequency_eV": 4.37, "rms_fermi_velocity_1e5_m_per_s": 4.44, "resistivity_times_mean_free_path_1e-16_ohm_m2": 12.2, "lowest_plasma_frequency_eV": 3.89, "highest_plasma_frequency_eV": 5.2, "resistivity_times_mean_free_path_along_best_axis_1e-16_ohm_m2": 8.33, "resistivity_times_mean_free_path_along_worst_axis_1e-16_ohm_m2": 16.0}, "structure": {"cell": {"a": 5.382, "c": 3.652}, "sites": [["La", "2e", 0, 0.5, 0.5], ["Ni", "1a", 0, 0, 0], ["Au", "1c", 0.5, 0.5, 0], ["C", "1b", 0, 0, 0.5]], "relaxed_in": "r²SCAN", "starting_structure": "a calculated one from the Alexandria database"}, "ground_state": {"method": "r²SCAN", "program": "dft", "energy_above_hull_meV_per_atom": 38, "magnetic_order": "none"}, "notes_on_the_results": {"notes": ["The plasma frequency is 3.89 eV in the ab plane and 5.20 along c, with a root mean square of 4.37. On their own k-mesh, these sums have 0.79 states per eV and atom at the Fermi level.", "The resistivity times λ is 16.0 × 10⁻¹⁶ Ω m² in the ab plane and 8.33 along c, with a harmonic mean of 12.2."]}, "run_times": {"this_property": ["r²SCAN single point with band energies, 3 runs (5 atoms, 400 k-points): from 14 s (bands at 80 k-points) to 19 s (bands at 320 k-points) on 4 vCPUs, summing to 49 s.", "BoltzTraP2, band interpolation and Boltzmann transport, 2 runs (5 atoms, 6 bands): 6 s (80 irreducible k-points) and 6 s (195 irreducible k-points) on 4 vCPUs (AMD EPYC).", "Together these used 4.1 vCPU-minutes."]}}